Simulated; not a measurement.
{"material": "amorphous Si₀.₉Zr₀.₁O₂ on GaN", "family": "amorphous insulators on GaN and silicon carbide", "design": {"channel": "GaN", "host": "Si", "guest": "Zr", "share": 0.1, "nitrogen": 0}, "what": "one cell of amorphous Si₀.₉Zr₀.₁O₂", "formula": "Zr4O76Si34", "method": "Quenched from the melt with the learned potential PET-MAD, which also gave the vibrations, and relaxed with its cell in r²SCAN (our DFT code). The gap with vibrations is from one snapshot, so its difference from the gap at rest is noisy. A gap is at Γ. It passes over one filled level for every 20 anions, and up to as many empty ones that are spread over fewer than ten atoms. The optical permittivity is from r²SCAN in VASP.", "check_against_measurements": {"summary": "Barriers for holes were compared with 18 photoemission values from three groups, mostly of simple oxides on GaN. A change of insulator within one group's values was 0.63 eV off, against 1.03 eV for predicting no change, but among the metal oxides alone it was hardly better than predicting no change. Barriers for electrons failed the same check (1.6 eV off, no better than no change), and oxynitrides, the interface's own dipole and the other properties are unchecked.", "properties": {"barrier for holes": {"bar": "missed, with an error in a change of 0.63 eV, where 0.5 was allowed and predicting no change gives 1.03", "least_change_taken_as_resolved": "0.65 eV"}}, "failed": {"barrier for electrons": "an error in a change of 1.63 eV, against a bar of 0.50 and 1.60 for predicting no change"}}, "known_limit": "Against 12 measured cases on GaN and SiC, ten of this method's conduction edges were within about 0.8 eV, as often high as low. MgO's was about 3 eV too low, and that of an oxide of Al and Ti 1.5 eV too high. So a change in the barrier for electrons between insulators was no better than predicting none.", "caveats": ["By our own rule, a cell is partly crystallised if its cations' strongest Bragg peak is over half a perfect crystal's. Glassy ones have 0.15 to 0.4 of it, and some lie between.", "The hybrid's gaps of these glasses can miss those of real films by about 2 eV either way. Silica's is 9.9 eV against a measured 8.9 (Afanas'ev and Stesmans, 2000), and MgO's barriers on GaN are 2.3 eV for holes and 0.1 for electrons, against a measured 1.2 and 2.8 (Supardan and colleagues, 2019)."], "quench_ps": 13.8, "partly_crystallised": false, "density_g_cm3": 2.573, "optical_permittivity_zz": 2.307, "gap_ev": {"r2scan": 5.927, "hse06": 7.139, "dielectric_dependent_pbe0": 9.867, "dielectric_dependent_pbe0_with_vibrations": 9.49}, "cations": {"Si": {"anions_around": 4.0, "median_bond_angstrom": 1.62}, "Zr": {"anions_around": 5.75, "median_bond_angstrom": 2.026}}, "largest_force_left_ev_angstrom": 0.066, "structure_from_learned_potential": {"lattice_angstrom": [[11.807, 0.0, 0.0], [0.0, 11.807, 0.0], [0.0, 0.0, 11.807]], "sites_fractional": [["Zr", 0.2216, 0.6249, 0.8734], ["Si", 0.5639, 0.9231, 0.9609], ["Si", 0.0966, 0.3914, 0.1518], ["Si", 0.1668, 0.4542, 0.6103], ["Si", 0.654, 0.7039, 0.0257], ["O", 0.3024, 0.4391, 0.6145], ["O", 0.9018, 0.1876, 0.4611], ["O", 0.257, 0.0045, 0.5693], ["Si", 0.0015, 0.5733, 0.032], ["O", 0.4401, 0.934, 0.9119], ["O", 0.6554, 0.4693, 0.3619], ["O", 0.0893, 0.2791, 0.868], ["Si", 0.6707, 0.3716, 0.2663], ["O", 0.0619, 0.0269, 0.4608], ["O", 0.7722, 0.291, 0.3119], ["O", 0.2179, 0.4597, 0.8465], ["O", 0.3613, 0.6095, 0.9544], ["O", 0.9398, 0.9081, 0.0476], ["O", 0.5482, 0.3121, 0.2585], ["Si", 0.9888, 0.8329, 0.8247], ["O", 0.0295, 0.9639, 0.8535], ["Si", 0.8039, 0.5205, 0.8973], ["Si", 0.7819, 0.6084, 0.6528], ["Si", 0.6401, 0.8716, 0.1924], ["O", 0.7178, 0.1958, 0.791], ["O", 0.855, 0.8194, 0.8325], ["O", 0.6275, 0.8025, 0.9253], ["O", 0.9546, 0.6834, 0.1013], ["O", 0.1467, 0.4711, 0.2493], ["Si", 0.4068, 0.246, 0.7967], ["O", 0.854, 0.9731, 0.4243], ["Si", 0.1919, 0.9853, 0.4491], ["Si", 0.6502, 0.4403, 0.4974], ["O", 0.5434, 0.8564, 0.7101], ["O", 0.1357, 0.5897, 0.013], ["O", 0.7228, 0.3247, 0.5232], ["O", 0.4496, 0.9896, 0.3457], ["Zr", 0.7092, 0.8701, 0.7469], ["O", 0.6916, 0.1239, 0.426], ["Zr", 0.392, 0.3388, 0.2221], ["O", 0.7355, 0.7355, 0.6548], ["Si", 0.0203, 0.7974, 0.0613], ["O", 0.7936, 0.3904, 0.939], ["Si", 0.6345, 0.1581, 0.8921], ["Si", 0.0374, 0.6687, 0.6264], ["O", 0.7144, 0.7767, 0.1258], ["O", 0.0298, 0.1038, 0.0524], ["O", 0.334, 0.7176, 0.1458], ["O", 0.0449, 0.7769, 0.7122], ["Si", 0.215, 0.4946, 0.3664], ["Si", 0.263, 0.8321, 0.1171], ["O", 0.5052, 0.1813, 0.8635], ["O", 0.9864, 0.4554, 0.1007], ["O", 0.6436, 0.0168, 0.8987], ["O", 0.2429, 0.0633, 0.3504], ["O", 0.8633, 0.0859, 0.9066], ["Si", 0.8327, 0.1207, 0.7742], ["O", 0.7126, 0.9676, 0.257], ["O", 0.3153, 0.9443, 0.1737], ["O", 0.7969, 0.0108, 0.701], ["O", 0.7104, 0.402, 0.1389], ["O", 0.7112, 0.5444, 0.557], ["O", 0.4611, 0.584, 0.6808], ["O", 0.1372, 0.4643, 0.4765], ["O", 0.2053, 0.8545, 0.4086], ["O", 0.3218, 0.4079, 0.3563], ["O", 0.8643, 0.2383, 0.1025], ["O", 0.2654, 0.983, 0.7918], ["Si", 0.5158, 0.8774, 0.395], ["Si", 0.0608, 0.2437, 0.7372], ["Si", 0.2551, 0.0721, 0.6885], ["O", 0.9158, 0.6091, 0.625], ["O", 0.2426, 0.6295, 0.3751], ["O", 0.1274, 0.5729, 0.6778], ["O", 0.5573, 0.8096, 0.2815], ["O", 0.0715, 0.705, 0.5002], ["O", 0.0597, 0.2709, 0.2031], ["Si", 0.2041, 0.7286, 0.4644], ["Si", 0.2013, 0.3439, 0.917], ["Si", 0.4061, 0.6149, 0.0841], ["Zr", 0.4314, 0.7464, 0.6427], ["O", 0.137, 0.138, 0.6982], ["O", 0.2737, 0.7237, 0.5797], ["O", 0.7644, 0.5363, 0.7688], ["O", 0.3226, 0.768, 0.7918], ["O", 0.6667, 0.2211, 0.0089], ["O", 0.4539, 0.7962, 0.4811], ["O", 0.1275, 0.8203, 0.1435], ["O", 0.2574, 0.8461, 0.9793], ["O", 0.5211, 0.4237, 0.5411], ["O", 0.4009, 0.4904, 0.1406], ["Si", 0.9665, 0.018, 0.9655], ["Si", 0.436, 0.4545, 0.6455], ["Si", 0.9733, 0.1753, 0.1572], ["Si", 0.7741, 0.2327, 0.4359], ["O", 0.3693, 0.1673, 0.2101], ["O", 0.5369, 0.6574, 0.0749], ["O", 0.9355, 0.558, 0.9122], ["O", 0.9531, 0.0927, 0.2649], ["O", 0.1924, 0.3607, 0.0549], ["O", 0.4573, 0.3625, 0.7461], ["O", 0.0563, 0.7652, 0.927], ["Si", 0.3491, 0.0434, 0.2652], ["Si", 0.9483, 0.0707, 0.4017], ["O", 0.9306, 0.2033, 0.7257], ["O", 0.6327, 0.9179, 0.4589], ["Si", 0.3227, 0.8842, 0.8653], ["O", 0.3572, 0.1644, 0.6974], ["Si", 0.7631, 0.3123, 0.0479], ["Si", 0.7229, 0.995, 0.3925], ["O", 0.311, 0.2659, 0.8932], ["O", 0.7285, 0.6043, 0.9754], ["O", 0.5649, 0.9361, 0.0956], ["O", 0.0913, 0.3512, 0.6581]]}, "structure_after_r2scan": {"lattice_angstrom": [[11.957, 0.105, -0.101], [0.105, 11.542, -0.035], [-0.101, -0.035, 11.861]], "sites_fractional": [["Zr", 0.2113, 0.6307, 0.8771], ["Si", 0.5657, 0.9229, 0.9628], ["Si", 0.1009, 0.3834, 0.1548], ["Si", 0.1666, 0.4537, 0.6083], ["Si", 0.6523, 0.6957, 0.0207], ["O", 0.3012, 0.4422, 0.6202], ["O", 0.9014, 0.1859, 0.4602], ["O", 0.2596, 0.0008, 0.5723], ["Si", 0.0058, 0.5736, 0.0407], ["O", 0.441, 0.9313, 0.9179], ["O", 0.6473, 0.4706, 0.3638], ["O", 0.0869, 0.2727, 0.8618], ["Si", 0.67, 0.3743, 0.2656], ["O", 0.0662, 0.0288, 0.4603], ["O", 0.7723, 0.2938, 0.313], ["O", 0.2002, 0.4634, 0.8475], ["O", 0.3527, 0.6071, 0.9519], ["O", 0.9389, 0.9128, 0.0428], ["O", 0.5522, 0.3097, 0.2521], ["Si", 0.9853, 0.8363, 0.8227], ["O", 0.0275, 0.9688, 0.8515], ["Si", 0.8129, 0.5145, 0.8965], ["Si", 0.7851, 0.6046, 0.6512], ["Si", 0.6412, 0.8615, 0.1938], ["O", 0.7112, 0.2017, 0.7907], ["O", 0.8543, 0.8237, 0.8351], ["O", 0.6294, 0.8005, 0.9247], ["O", 0.9563, 0.6894, 0.1024], ["O", 0.1715, 0.4526, 0.2481], ["Si", 0.4033, 0.25, 0.7966], ["O", 0.8601, 0.9653, 0.4272], ["Si", 0.1955, 0.9884, 0.4504], ["Si", 0.6444, 0.4387, 0.4984], ["O", 0.5417, 0.8619, 0.7121], ["O", 0.1373, 0.5929, 0.0218], ["O", 0.7181, 0.3201, 0.5223], ["O", 0.4539, 0.9911, 0.3476], ["Zr", 0.7058, 0.8732, 0.7502], ["O", 0.6965, 0.1184, 0.4193], ["Zr", 0.3951, 0.343, 0.2294], ["O", 0.7337, 0.7324, 0.6644], ["Si", 0.0218, 0.8016, 0.0591], ["O", 0.8018, 0.3839, 0.9425], ["Si", 0.6312, 0.1617, 0.8907], ["Si", 0.0326, 0.6726, 0.6188], ["O", 0.7106, 0.7609, 0.1272], ["O", 0.0293, 0.1073, 0.052], ["O", 0.3376, 0.7209, 0.1422], ["O", 0.0367, 0.7801, 0.7088], ["Si", 0.2253, 0.4905, 0.3695], ["Si", 0.2626, 0.8369, 0.1166], ["O", 0.5016, 0.1807, 0.8624], ["O", 0.9917, 0.4592, 0.1164], ["O", 0.6428, 0.0172, 0.8994], ["O", 0.2492, 0.0705, 0.3581], ["O", 0.862, 0.0949, 0.9041], ["Si", 0.8276, 0.1278, 0.7722], ["O", 0.7199, 0.9526, 0.2588], ["O", 0.3133, 0.9484, 0.1785], ["O", 0.7918, 0.0144, 0.7006], ["O", 0.7108, 0.4067, 0.14], ["O", 0.706, 0.5426, 0.5606], ["O", 0.4628, 0.5881, 0.6799], ["O", 0.1434, 0.459, 0.4729], ["O", 0.2083, 0.8567, 0.4048], ["O", 0.3403, 0.4137, 0.3703], ["O", 0.8601, 0.2339, 0.1099], ["O", 0.2686, 0.9935, 0.7971], ["Si", 0.52, 0.8749, 0.3959], ["Si", 0.0551, 0.2424, 0.7308], ["Si", 0.2522, 0.0753, 0.6882], ["O", 0.9128, 0.6132, 0.6088], ["O", 0.2396, 0.6298, 0.3725], ["O", 0.1223, 0.5753, 0.671], ["O", 0.557, 0.8042, 0.2817], ["O", 0.0716, 0.7122, 0.4964], ["O", 0.0589, 0.2654, 0.209], ["Si", 0.203, 0.7302, 0.4628], ["Si", 0.1938, 0.3422, 0.9136], ["Si", 0.4047, 0.6141, 0.0785], ["Zr", 0.4281, 0.7525, 0.6439], ["O", 0.1294, 0.1332, 0.6899], ["O", 0.2738, 0.7233, 0.5773], ["O", 0.7858, 0.5258, 0.7645], ["O", 0.3192, 0.7718, 0.7924], ["O", 0.6646, 0.2243, 0.0082], ["O", 0.4569, 0.7974, 0.483], ["O", 0.129, 0.8251, 0.1404], ["O", 0.2554, 0.8542, 0.9797], ["O", 0.5181, 0.4215, 0.5426], ["O", 0.4001, 0.49, 0.1394], ["Si", 0.9652, 0.0245, 0.9622], ["Si", 0.4351, 0.4564, 0.6457], ["Si", 0.972, 0.1714, 0.1608], ["Si", 0.7741, 0.2305, 0.4339], ["O", 0.3685, 0.1708, 0.214], ["O", 0.5344, 0.6502, 0.0619], ["O", 0.9407, 0.5533, 0.921], ["O", 0.9529, 0.0847, 0.2654], ["O", 0.1827, 0.3517, 0.05], ["O", 0.4579, 0.3661, 0.7486], ["O", 0.0567, 0.7662, 0.9241], ["Si", 0.3507, 0.0462, 0.2712], ["Si", 0.9497, 0.0663, 0.4021], ["O", 0.9244, 0.2081, 0.721], ["O", 0.6389, 0.9105, 0.4579], ["Si", 0.3229, 0.8886, 0.8683], ["O", 0.3486, 0.173, 0.6951], ["Si", 0.7625, 0.3118, 0.0511], ["Si", 0.7295, 0.9851, 0.3925], ["O", 0.3094, 0.2723, 0.8911], ["O", 0.7284, 0.5983, 0.9652], ["O", 0.5707, 0.9342, 0.0972], ["O", 0.0902, 0.3509, 0.654]]}, "run_times": ["r²SCAN and HSE06 on the channel's crystal in our DFT code (4 atoms): 11 s on 16 vCPUs (Intel Xeon).", "melt, quench and vibrations of the glass with PET-MAD, 6 runs (114 atoms): 2,374 to 2,482 s each on 4 vCPUs (AMD EPYC).", "r²SCAN relaxation of the glass in our DFT code, 6 runs (114 atoms): 124 to 277 s each on 16 vCPUs (AMD EPYC, Intel Xeon).", "levels of the glass in our DFT code, once with HSE06 and twice with dielectric-dependent PBE0, 6 runs (114 atoms): 188 to 464 s each on 16 vCPUs (AMD EPYC, Intel Xeon).", "melt and quench of the insulator on the channel with PET-MAD, 10 runs (297 atoms): 1,053 to 2,272 s each on 16 vCPUs (AMD EPYC, Intel Xeon).", "r²SCAN relaxation of the stack in our DFT code, 10 runs (387 atoms): 348 to 521 s each on 16 vCPUs (AMD EPYC)."]}